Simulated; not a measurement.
{"formula": "BaTeF6", "space_group": "P2_1/c", "property": "band gap under pressure", "method": {"name": "r²SCAN, from cells of slightly less and more volume with the shape and atoms relaxed, at 0 K", "program": "dft", "known_error": "In our tests of r²SCAN on nine mostly stiff crystals without moments, the gap's dE/d ln V was on average 1.0 eV from the measured one and its dE/dP 7 meV per GPa, though a soft crystal's error per GPa can be many times that."}, "notes": ["The slopes leave out spin–orbit coupling, which can change them.", "The remaining notes are on the crystal's structure and ground state.", "The gap of a halide in r²SCAN is typically 25 to 35% too narrow, by our tests.", "With spin–orbit coupling a gap in r²SCAN is usually too narrow, so it needn't be nearer the real one than the gap without."], "caution": "The crystal's structure or ground state is in some doubt; see the notes after the results.", "structure": {"cell": {"a": 4.675, "b": 12.77, "c": 8.638, "beta": 101.3}, "sites": [["Ba", "4e", 0.1531, 0.0056, 0.2889], ["Te", "4e", 0.41, 0.7253, 0.5368], ["F", "4e", 0.1376, 0.6016, 0.4901], ["F", "4e", 0.2226, 0.1942, 0.4505], ["F", "4e", 0.213, 0.7047, 0.8348], ["F", "4e", 0.2947, 0.5518, 0.0855], ["F", "4e", 0.3557, 0.1179, 0.8259], ["F", "4e", 0.428, 0.1543, 0.1196]], "relaxed_in": "r²SCAN", "starting_structure": "a guess, made by putting other elements into another crystal's structure, and relaxing or resizing it with learned potentials"}, "values": {"gap_slope_with_pressure_meV_per_GPa": -62.8, "gap_slope_with_log_volume_eV": 2.12, "least_direct_gap_slope_with_log_volume_eV": 2.12, "hydrostatic_bulk_modulus_GPa": 33.8}, "ground_state": {"method": "r²SCAN", "program": "dft", "energy_above_hull_meV_per_atom": 0, "band_gap_eV": 5.72, "band_gap_with_spin_orbit_eV": 5.56, "magnetic_order": "none"}, "notes_on_the_results": {"notes": ["With 2% less and more volume (steps of 0.02 in ln V), and the shape and atoms relaxed, the pressure changes by +0.73 and −0.63 GPa, which is a bulk modulus of 33.8 GPa. Each 1% of volume changes a by 0.32%, b by 0.45% and c by 0.26%, and the angles too.", "The r²SCAN gap changes by −43 meV when squeezed and by +42 meV when stretched, so dE/d ln V is 2.12 eV and dE/dP is −62.8 meV per GPa.", "The gap stays direct, so the least direct gap has nearly the same slope.", "The remaining notes are on the crystal's structure and ground state.", "The ground state's band edges weren't searched for again with spin–orbit coupling, so its gap with that may be too wide."]}, "run_times": {"this_property": ["r²SCAN relaxation in a fixed cell, 7 runs (32 atoms, 84 k-points): from 31 s (1 step) to 1.8 min (7 steps) on 16 vCPUs (Intel Xeon), summing to 8.2 min.", "r²SCAN single point with band energies, 3 runs (32 atoms, 20 k-points): from 14 s (bands at 31 k-points) to 25 s (bands at 36 k-points) on 16 vCPUs (Intel Xeon), summing to 61 s.", "Together these used 2.5 vCPU-hours."]}}